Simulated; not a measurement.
{"material": "amorphous Zr₅₄Y₄₆ oxynitride with 5% N", "nominal_atomic_percent": {"N": 3.17, "O": 60.16, "Y": 16.87, "Zr": 19.8}, "how_its_cells_were_made": "The learned potential PET-MAD-S 1.6 cooled 6 melts of about 101 atoms (starting temperature 3900 to 4400 K) at 90 to 820 K/ps, with its pressure corrected to DFT's, to 45% of their starting temperature, and then to 300 K in a few ps. VASP, in r²SCAN+rVV10 without spin, then relaxed each glass's atoms and volume at 0 K. Springs kept the hot anions from pairing. So fast a quench leaves more disorder than a real glass has, and the composition may really crystallise or unmix.", "cell": "Number 2 of 6. One cell's values scatter about the glass's.", "atoms_in_the_cell": {"N": 3, "O": 61, "Y": 17, "Zr": 20}, "structure": {"method": "A learned potential's quench, last relaxed in r²SCAN+rVV10 by our DFT code.", "cubic_cell_side_angstrom": 11.178, "positions_angstrom": {"N": [[0.55, 3.24, 7.95], [6.06, 1.75, 1.16], [2.56, 7.69, 7.65]], "O": [[3.77, 8.03, 4.99], [2.57, 5.1, 4.44], [8.66, 10.57, 6.55], [8.63, 4.41, 7.11], [7.5, 8.87, 10.19], [8.48, 2.71, 4.79], [0.25, 9.11, 2.58], [6.42, 1.71, 9.17], [8.89, 9.83, 0.87], [8.85, 10.96, 9.36], [3.2, 10.18, 1.62], [7.77, 7.61, 3.24], [1.12, 2.19, 5.19], [2.4, 7.19, 1.94], [6.3, 9.1, 5.77], [11.13, 7.99, 10.95], [0.59, 6.0, 9.29], [3.06, 0.35, 4.4], [9.12, 4.96, 9.68], [6.02, 0.73, 6.5], [3.32, 5.09, 6.86], [3.24, 4.08, 9.76], [5.87, 10.33, 0.52], [10.36, 6.39, 2.14], [3.24, 1.53, 1.46], [9.03, 1.15, 1.83], [0.77, 0.74, 2.09], [0.82, 3.39, 2.71], [0.37, 4.66, 0.35], [5.44, 7.6, 8.52], [9.07, 5.61, 4.44], [3.54, 1.07, 10.07], [6.28, 4.69, 9.26], [6.05, 0.99, 3.76], [0.02, 0.57, 7.06], [3.24, 10.76, 7.38], [11.12, 9.36, 8.56], [6.86, 4.54, 3.22], [9.08, 2.3, 10.4], [0.96, 2.13, 10.64], [10.06, 7.83, 6.23], [9.31, 10.08, 3.84], [5.76, 3.49, 5.46], [5.64, 7.35, 0.17], [8.72, 1.88, 7.79], [11.16, 10.87, 11.0], [5.57, 10.43, 8.58], [5.99, 9.65, 3.07], [9.33, 7.38, 9.15], [3.95, 4.58, 1.5], [1.02, 7.27, 4.29], [8.94, 3.92, 1.68], [8.3, 6.64, 0.58], [0.66, 5.36, 6.25], [3.21, 7.03, 10.33], [5.02, 6.81, 2.75], [0.98, 9.87, 5.44], [3.42, 2.08, 6.81], [6.14, 6.11, 5.31], [3.82, 2.8, 3.75], [2.56, 9.71, 10.17]], "Y": [[10.22, 5.97, 7.62], [7.53, 2.51, 2.73], [10.61, 2.66, 1.1], [7.26, 6.75, 9.71], [7.12, 8.58, 1.31], [4.83, 9.07, 10.21], [4.21, 5.8, 8.66], [4.42, 2.86, 0.17], [10.07, 7.86, 3.97], [4.67, 4.82, 3.84], [10.66, 1.15, 9.22], [7.65, 0.62, 0.03], [2.24, 8.97, 3.32], [7.36, 10.64, 4.69], [4.48, 8.93, 7.01], [1.15, 5.57, 2.75], [10.09, 2.47, 6.21]], "Zr": [[7.44, 0.23, 7.93], [10.52, 9.69, 6.7], [10.28, 6.19, 11.03], [4.83, 1.81, 5.2], [4.99, 0.16, 2.05], [7.96, 3.47, 9.02], [2.07, 1.96, 3.18], [3.97, 6.49, 1.03], [8.42, 5.66, 2.45], [7.58, 4.58, 5.34], [1.27, 4.0, 9.75], [4.46, 0.97, 8.35], [2.03, 0.12, 0.23], [1.9, 3.75, 6.43], [2.24, 6.71, 5.83], [10.3, 10.62, 2.09], [1.6, 8.04, 9.42], [9.58, 9.17, 10.13], [1.89, 0.36, 6.1], [5.9, 7.81, 4.27]]}}, "density": {"method": "The volume that VASP's r²SCAN+rVV10 gave after the learned potential's quench.", "known_error": "It was 4% from the measured density (root mean square) in 45 oxide glasses and dense films.", "g_per_cm3": 5.18}, "thermal_conductivity": {"method": "Calculated by the harmonic theory of Allen and Feldman, in r²SCAN+rVV10 without spin, by our plane-wave PAW DFT code. That relaxed the cell's atoms again at its volume, to 0.003 eV/Å, and found its force constants by perturbation theory, at 500 eV and Γ. They were interpolated to 4×4×4 wavevectors, with the long-ranged forces of the Born charges. A mode's diffusivity sums its couplings to the others by the heat flux, and we gave that sum's delta function a Gaussian's standard deviation of 1 meV, which is four spacings of the lower half of the modes. The modes have Bose–Einstein statistics, and the structure is frozen at every temperature. Anharmonicity, the long free paths of sound waves, any electrons' heat and a film's interfaces are left out.", "known_error": "It usually reads low, and it failed its check on films. For about 55 bulk oxide glasses at room temperature, it gave a median 0.8 of the measured value, and 0.65 to 1.1 for eight in ten. About a quarter of those were measured as diffusivities, which we multiplied by our own heat capacities. For 19 oxide and nitride films the median was 0.8 too, but that range was 0.5 to 1.6, and it predicted the changes between one laboratory's films no better than assuming none. In–Zn and In–Ga–Zn oxides read 0.45 to 0.75, and no oxide of Hf or Zr could be checked. Other temperatures are nearly unchecked, and the cold values can be much lower still, as Si₃N₄'s was at 100 K.", "at_300_k_w_per_m_k": 0.939, "along_x_y_and_z_at_300_k_w_per_m_k": [0.919, 0.963, 0.934], "by_temperature_w_per_m_k": {"100 K": 0.484, "150 K": 0.671, "200 K": 0.797, "250 K": 0.881, "300 K": 0.939, "400 K": 1.01, "500 K": 1.04, "600 K": 1.07}}, "dielectric_response": {"method": "Perturbation theory in r²SCAN+rVV10 by our DFT code, on a shifted 2×2×2 mesh, with the ions' part from the harmonic modes at Γ. One soft mode can dominate that part in a cell.", "known_error": "These weren't themselves checked against measurements. In 356 oxide cells both constants were a median 2% above those of a method in VASP, whose static constant erred by about 25% against measured oxides. That one was 1.6 to 1.8 times too high for five of nine films with much La or Zr, and only 0.4 to 0.6 of the four highest measured constants, those of Nb₂O₅, SrTa₂O₆, LaLuO₃ and a bismuth borate.", "electronic_dielectric_constant": 4.34, "static_dielectric_constant": 19.6, "mean_born_charges_e": {"N": -3.06, "O": -2.53, "Y": 3.82, "Zr": 4.94}}, "notes_on_the_results": {"remarks": ["3 of the 6 melts showed Bragg peaks at first, and ended amorphous only when cooled again, faster."]}, "run_times": ["r²SCAN+rVV10 relaxation, perturbation theory with a field and Allen–Feldman sums in our DFT code (101 atoms): 711 s on 16 vCPUs (AMD EPYC)."]}